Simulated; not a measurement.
{"formula": "CaMg4Pd", "space_group": "Pmma", "property": "Bader charges", "method": {"name": "r²SCAN, with Bader's analysis of the density", "program": "our DFT code", "known_error": "In our tests on over 100 crystals, our DFT code's and VASP's mean charges of an element differed by 0.01 e in the median, and by about 0.3 e at most, in perchlorates, where our DFT code's match a calculation with all the electrons."}, "notes": ["Sites are numbered by element in the order of the structure's list, and are given only where an element's atoms differ by 0.05 e or more.", "A Bader charge is not an oxidation state: in a salt it's usually smaller, and in an alloy it also counts how the atoms share the space.", "Our own script averages the atoms' charges, and gives any maximum of the density on a bond between two like atoms of a non-metal or metalloid to those atoms.", "Electrons between the atoms, as in an electride, count as an atom's unless the density has a maximum there."], "values": {"mean_charges_e": {"Ca": 1.29, "Mg": 0.73, "Pd": -4.2}, "charges_of_unlike_sites_e": {"Mg1": 1.18, "Mg2": 0.51, "Mg3": 0.61}, "mean_basin_volumes_Å3": {"Ca": 17.4, "Mg": 17.1, "Pd": 55.1}}, "structure": {"cell": {"a": 8.812, "b": 4.195, "c": 7.623}, "sites": [["Ca", "2e", 0.25, 0, 0.4059], ["Mg", "2a", 0, 0, 0], ["Mg", "2f", 0.25, 0.5, 0.0433], ["Mg", "4j", 0.0651, 0.5, 0.6997], ["Pd", "2e", 0.25, 0, 0.8027]], "relaxed_in": "r²SCAN", "starting_structure": "a calculated one from the Alexandria database"}, "ground_state": {"method": "r²SCAN", "program": "our DFT code", "energy_above_hull_meV_per_atom": 11, "magnetic_order": "none"}, "run_times": {"this_property": ["Our DFT code, r²SCAN single point with Bader charges (12 atoms, 320 k-points): 12 s on 16 vCPUs (AMD EPYC)."]}}